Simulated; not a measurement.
{"formula": "BaIn2Ga2", "space_group": "I4/mmm", "property": "plasma frequency and Fermi velocity", "method": {"name": "r²SCAN", "program": "The DFT code and BoltzTraP2 26.3.1", "known_error": "In our tests on 28 metals, its plasma frequencies missed the measured ones by 13% in the median and were mostly too high, most of all in the magnets Fe and FeSn, at 1.7 and 2.6 times the measured."}, "notes": ["BoltzTraP2 interpolated the bands from 2616 irreducible k-points. The sums over the Fermi surface are at 300 K, without spin–orbit coupling. The plasma frequency is Drude's, unscreened. All electrons are taken to have one mean free path λ, which isn't calculated. Correlations that make electrons heavier are left out."], "caution": "The crystal's structure or ground state is in some doubt; see the notes after the results.", "structure": {"cell": {"a": 4.86, "c": 11.314}, "sites": [["Ba", "2a", 0, 0, 0], ["In", "4e", 0, 0, 0.3728], ["Ga", "4d", 0, 0.5, 0.25]], "relaxed_in": "r²SCAN", "starting_structure": "a calculated one from the Alexandria database"}, "values": {"plasma_frequency_eV": 5.01, "rms_fermi_velocity_1e5_m_per_s": 9.19, "resistivity_times_mean_free_path_1e-16_ohm_m2": 19.0, "lowest_plasma_frequency_eV": 3.69, "highest_plasma_frequency_eV": 5.55, "resistivity_times_mean_free_path_along_best_axis_1e-16_ohm_m2": 15.8, "resistivity_times_mean_free_path_along_worst_axis_1e-16_ohm_m2": 32.2}, "ground_state": {"method": "r²SCAN", "program": "dft", "energy_above_hull_meV_per_atom": 42, "magnetic_order": "none"}, "notes_on_the_results": {"notes": ["The plasma frequency is 5.55 eV in the ab plane and 3.69 along c, with a root mean square of 5.01. On their own k-mesh, these sums have 0.30 states per eV and atom at the Fermi level.", "The resistivity times λ is 15.8 × 10⁻¹⁶ Ω m² in the ab plane and 32.2 along c, with a harmonic mean of 19.0.", "The remaining notes are on the crystal's structure and ground state.", "Another structure of this formula, one built by analogy with a form of BaGa₂Al₂, in space group I4/mmm too but with its atoms arranged differently, lies 41 meV per atom below the crystal."]}, "run_times": {"this_property": ["r²SCAN single point with band energies, 2 runs (5 atoms, 400 k-points): 18 s (bands at 65 k-points) and 18 s (bands at 153 k-points) on 4 vCPUs (Intel Xeon).", "r²SCAN single point with band energies, 7 runs (5 atoms, 400 k-points): from 7 s (bands at 387 k-points) to 39 s (bands at 2,616 k-points) on 16 vCPUs, summing to 2.0 min.", "BoltzTraP2, band interpolation and Boltzmann transport, 5 runs (5 atoms, 4 bands): from 10 s (65 irreducible k-points) to 64 s (2,616 irreducible k-points) on 4 vCPUs (AMD EPYC), summing to 1.9 min.", "Together these used 43 vCPU-minutes."]}}